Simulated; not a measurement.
{"material": "amorphous Zn₈₀Sn₂₀ oxide", "family": "amorphous oxide semiconductors", "design": {"base": "Zn", "second": "Sn", "second_percent": 20, "third": null, "third_percent": 0, "fourth": null, "fourth_percent": 0}, "nominal_atomic_percent": {"O": 54.55, "Sn": 9.09, "Zn": 36.36}, "method": "One cell of this glass, which learned potentials quenched from the melt and DFT then relaxed. One cell's values scatter about the glass's. Springs kept the hot anions from pairing. So fast a quench leaves more disorder than a real glass has, and the composition may really crystallise or unmix. VASP then calculated the cells in r²SCAN+rVV10 at one k-point, without spin. A cell counts as relaxed if no force is over 0.15 eV/Å. A learned potential proposes how the ions follow a strain or a field, and directions in which it slides are pinned. That can leave one cell's modulus a fifth too high. The moduli are Voigt's averages, an upper bound. Neighbours are counted within 1.32 times the cation's usual distance to its three nearest anions, and their means are over the cations. The mean bond length averages each kind of bond's median. The formation energy is from the elements' crystals and molecules, whose runs had their own cutoff and k-meshes, with no correction. The electrons' responses are plain r²SCAN's. ε∞ is from our DFT code, by perturbation theory on a 3×3×3 mesh, with the cells as VASP had relaxed them. The ions' part of κ is VASP's, with Born charges from a finite field at one k-point. The spectrum is VASP's, of independent electrons on a 3×3×3 mesh, with the empty bands raised by HSE06's shift. Tauc's line is fitted where α is 30,000 to 200,000 per cm, and no gap is given where it ends well below the cells' lowest transitions. The index is at 633 nm, from our DFT code's ε∞, with that spectrum's dispersion.", "check_against_measurements": {"summary": "Against measurements on dense films and bulk glasses of oxides and oxynitrides, this method's mean error, and its root-mean-square error in a change, were: density 1% low and 5% (45 cases); Young's modulus 18% low and 21% (29 cases); index 1% high and 3% (34 cases); dielectric constant κ 3% low and 37% (76 cases); Tauc gap 13% low and 23% (31 cases, and 1 with no value). Over amorphous materials of all sorts, they were 1% high and 2% for 50 bond lengths, and 1% high and 13% for 53 coordination numbers. No formation energy or thermal conductivity was compared. Those cases had ε∞ from VASP's finite field at one k-point, so the index and κ with our DFT code's ε∞ haven't been compared with measurements.", "properties": {"density": {"bar": "met", "least_change_taken_as_resolved": "12%"}, "Young's modulus": {"bar": "missed, with an error in a change of 21% (23% among films), against a bar of 11% and 64% for predicting no change", "least_change_taken_as_resolved": "26%"}, "refractive index": {"bar": "missed, with an error in a change of 4.1% among films, against a bar of 3.5% and 19% for predicting no change", "least_change_taken_as_resolved": "7%"}, "dielectric constant κ": {"bar": "missed, with an error in a change of 37% (45% among films), against a bar of 15% and 90% for predicting no change", "least_change_taken_as_resolved": "57%"}, "mean bond length": {"bar": "missed, with an error in a change of 2.7% among films, against a bar of 2% and 22% for predicting no change", "least_change_taken_as_resolved": "4%"}, "mean coordination number": {"bar": "missed, with an error in a change of 13% (15% among films), against a bar of 10% and 69% for predicting no change", "least_change_taken_as_resolved": "17%"}}}, "atoms_in_the_cell": {"O": 54, "Sn": 9, "Zn": 36}, "density_g_per_cm3": 5.806, "youngs_modulus_gpa": null, "mean_coordination": 4.467, "mean_bond_length_angstrom": 2.004, "formation_energy_ev_per_atom": -1.61, "static_dielectric_constant": 12.996, "refractive_index": 2.138, "bulk_modulus_gpa": null, "shear_modulus_gpa": null, "electronic_dielectric_constant": 4.266, "hse06_gap_between_levels_at_gamma_ev": 2.339, "failures": [], "structure_from_the_learned_potential": {"cubic_cell_side_angstrom": 10.718, "positions_angstrom": {"O": [[0.241, 5.358, 0.766], [9.139, 8.762, 5.507], [6.568, 2.346, 3.283], [9.018, 0.968, 3.714], [1.738, 8.209, 1.05], [3.85, 3.111, 8.367], [4.981, 7.307, 4.218], [8.689, 3.154, 6.033], [2.958, 0.68, 10.504], [0.709, 3.024, 9.419], [2.795, 0.233, 3.132], [10.482, 0.529, 10.452], [3.166, 8.492, 9.149], [4.055, 1.29, 5.51], [5.853, 3.42, 0.001], [6.201, 8.175, 7.164], [7.821, 2.085, 9.002], [10.209, 7.18, 3.126], [7.544, 9.978, 9.288], [2.008, 0.61, 7.55], [8.654, 4.549, 10.127], [8.53, 6.97, 8.445], [0.805, 9.778, 4.859], [6.648, 0.466, 6.424], [9.901, 0.909, 6.89], [10.25, 6.058, 5.679], [9.502, 7.848, 0.169], [2.979, 3.315, 0.447], [5.024, 0.662, 8.693], [3.624, 9.394, 5.85], [7.315, 7.363, 2.379], [2.979, 5.957, 1.057], [1.636, 7.486, 6.49], [5.695, 3.39, 6.009], [1.128, 4.845, 3.314], [8.479, 2.152, 0.87], [8.032, 10.343, 1.439], [3.433, 5.529, 5.934], [0.868, 6.015, 8.936], [2.017, 7.619, 3.815], [8.747, 4.185, 2.927], [5.528, 0.938, 0.733], [0.528, 2.186, 1.852], [1.332, 3.795, 6.527], [5.653, 10.224, 3.481], [4.522, 8.835, 1.447], [0.131, 9.092, 8.843], [7.541, 5.984, 5.178], [5.399, 6.837, 10.236], [6.288, 5.097, 7.956], [1.156, 1.782, 4.8], [3.46, 3.393, 3.443], [5.789, 4.987, 2.227], [10.566, 9.722, 2.109]], "Sn": [[9.762, 6.136, 9.89], [3.645, 7.68, 0.181], [4.371, 2.157, 10.172], [1.272, 6.499, 2.19], [0.159, 7.843, 5.037], [2.326, 0.283, 5.471], [3.408, 7.451, 5.367], [7.297, 0.742, 10.552], [9.76, 0.785, 1.777]], "Zn": [[6.233, 5.906, 3.832], [8.065, 1.54, 7.126], [0.172, 0.24, 8.377], [9.539, 2.773, 9.871], [3.978, 4.369, 1.8], [1.664, 9.456, 2.798], [7.304, 4.488, 6.385], [10.586, 2.613, 6.005], [2.067, 2.077, 3.072], [2.01, 2.629, 7.921], [6.393, 6.401, 1.026], [9.707, 10.613, 5.209], [8.943, 8.353, 2.006], [4.99, 2.659, 4.346], [1.528, 7.896, 8.367], [7.151, 0.5, 3.038], [4.566, 4.578, 7.158], [8.237, 2.78, 4.203], [10.471, 3.956, 2.156], [5.789, 8.438, 2.863], [6.981, 3.964, 9.303], [9.186, 5.646, 4.097], [2.29, 4.279, 4.81], [4.312, 10.7, 1.939], [6.431, 6.926, 8.599], [8.93, 8.757, 9.082], [0.814, 5.558, 7.002], [1.407, 1.74, 0.086], [6.214, 9.928, 7.889], [3.283, 10.408, 8.825], [0.319, 9.256, 0.132], [5.278, 10.362, 5.318], [7.783, 7.632, 6.226], [7.016, 3.462, 1.702], [5.125, 1.831, 7.094], [1.721, 4.586, 10.309]]}}, "structure_relaxed_by_dft": {"cubic_cell_side_angstrom": 10.702, "positions_angstrom": {"O": [[0.227, 5.367, 0.775], [9.112, 8.755, 5.484], [6.567, 2.323, 3.287], [9.035, 0.999, 3.735], [1.772, 8.214, 1.028], [3.847, 3.103, 8.362], [4.929, 7.28, 4.178], [8.697, 3.171, 6.043], [2.89, 0.659, 10.414], [0.686, 3.041, 9.392], [2.814, 0.248, 3.141], [10.419, 0.558, 10.427], [3.196, 8.431, 9.095], [4.07, 1.279, 5.499], [5.805, 3.386, 0.022], [6.152, 8.161, 7.134], [7.791, 2.061, 9.005], [10.208, 7.201, 3.095], [7.5, 9.902, 9.332], [2.005, 0.628, 7.511], [8.613, 4.538, 10.133], [8.522, 6.966, 8.422], [0.801, 9.778, 4.864], [6.668, 0.444, 6.416], [9.891, 0.928, 6.895], [10.173, 6.065, 5.621], [9.51, 7.855, 0.154], [2.949, 3.267, 0.449], [5.009, 0.646, 8.666], [3.602, 9.377, 5.863], [7.362, 7.317, 2.4], [2.968, 5.93, 0.997], [1.609, 7.438, 6.47], [5.713, 3.38, 6.005], [1.16, 4.858, 3.301], [8.443, 2.14, 0.884], [8.029, 10.312, 1.48], [3.479, 5.517, 5.916], [0.833, 5.996, 8.915], [2.027, 7.625, 3.796], [8.71, 4.192, 2.901], [5.488, 0.889, 0.719], [0.516, 2.204, 1.845], [1.333, 3.813, 6.515], [5.699, 10.157, 3.525], [4.554, 8.815, 1.45], [0.164, 9.109, 8.822], [7.476, 5.98, 5.171], [5.422, 6.818, 10.24], [6.29, 5.096, 7.96], [1.178, 1.811, 4.774], [3.471, 3.408, 3.426], [5.779, 4.965, 2.222], [10.598, 9.74, 2.086]], "Sn": [[9.728, 6.124, 9.891], [3.67, 7.673, 0.17], [4.339, 2.11, 10.15], [1.285, 6.51, 2.168], [0.156, 7.84, 5.009], [2.328, 0.295, 5.446], [3.397, 7.439, 5.372], [7.281, 0.717, 10.562], [9.747, 0.799, 1.794]], "Zn": [[6.123, 5.825, 3.876], [8.054, 1.557, 7.12], [0.19, 0.284, 8.382], [9.509, 2.762, 9.865], [3.987, 4.347, 1.754], [1.696, 9.454, 2.777], [7.322, 4.502, 6.402], [10.581, 2.618, 5.979], [2.079, 2.104, 3.035], [2.006, 2.64, 7.905], [6.434, 6.375, 1.041], [9.692, 10.604, 5.229], [8.931, 8.382, 1.977], [4.986, 2.651, 4.337], [1.519, 7.852, 8.351], [7.182, 0.484, 3.121], [4.571, 4.562, 7.162], [8.216, 2.815, 4.216], [10.464, 3.977, 2.192], [5.825, 8.383, 2.863], [6.935, 3.947, 9.314], [9.066, 5.738, 4.003], [2.307, 4.277, 4.81], [4.374, 10.665, 2.024], [6.424, 6.934, 8.593], [8.95, 8.766, 9.054], [0.708, 5.543, 6.978], [1.387, 1.766, 0.081], [6.211, 9.906, 7.893], [3.256, 10.354, 8.76], [0.344, 9.267, 0.123], [5.275, 10.3, 5.354], [7.762, 7.621, 6.22], [7.008, 3.443, 1.704], [5.131, 1.824, 7.081], [1.712, 4.592, 10.303]]}}, "notes_on_the_results": {"why_null": "Values of bulk_modulus_gpa, youngs_modulus_gpa and shear_modulus_gpa that aren't known to be sound are left out."}, "run_times": ["r²SCAN response to a field in our DFT code, 4 runs (99 atoms): 26 to 32 s each on one H100."]}